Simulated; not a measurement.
{"formula": "La2YAlC", "space_group": "P4/mmm", "property": "relaxed structure and formation energy", "method": {"name": "r²SCAN", "program": "dft", "known_error": "On alloys and other crystals with few anions or none in our tests, it missed measured formation enthalpies by 0.05 eV per atom and volumes by 1.5% on average. Its competing phases and elements may have used any of our builds. Put on one zero, their energies agreed within 0.13 meV per atom in nine of ten, but about one magnetic run in fifty ended in another state."}, "notes": ["A learned potential took the relaxation's first steps, and DFT finished it. No distortion of lower symmetry was looked for, except any that an order of spins or orbitals brings, so the crystal may be unstable against one.", "The hull is built from a list of measured and predicted phases of these elements, in the same method. Most of those were relaxed by a learned potential and then loosely by DFT, which in a few left the potential's cell as it was.", "In our tests the cohesive energies of 22 transition metals missed by 0.4 eV per atom on average, and a compound carries its elements' errors in proportion.", "The states at the Fermi level are averaged over about 0.1 eV.", "Our list of phases has no other structure of this formula, so none was compared."], "values": {"formation_energy_eV_per_atom": -0.331, "energy_above_hull_meV_per_atom": 61, "cohesive_energy_eV_per_atom": 4.97, "band_gap_eV": 0.0, "states_at_fermi_level_per_eV_per_atom": 0.42, "unenhanced_sommerfeld_coefficient_mJ_per_K2_per_mol_of_atoms": 1.0, "density_g_per_cm3": 5.01, "volume_Å3_per_atom": 26.87, "magnetic_order": "none", "dimensions_of_bonding": 3, "is_polar": false, "nearest_neighbours_Å": {"Y–C": 2.47, "La–C": 2.61, "La–Al": 3.59}, "neighbours": {"La": "2 C at 2.61 Å (180° apart), 4 Y at 3.59 Å, 4 Al at 3.59 Å and 4 La at 3.69 Å", "Y": "2 C at 2.47 Å (180° apart), 8 La at 3.59 Å and 4 Al at 3.69 Å", "Al": "8 La at 3.59 Å and 4 Y at 3.69 Å [cuboctahedron]", "C": "2 Y at 2.47 Å and 4 La at 2.61 Å [CY₂La₄ octahedron]"}, "lowest_mixture_of_other_formulas": [{"formula": "La2C", "space_group": "R-3m", "share_of_atoms": 0.4, "formation_energy_eV_per_atom": -0.223, "structure_is_by_analogy": true}, {"formula": "Y3AlC", "space_group": "Pm-3m", "share_of_atoms": 0.333, "formation_energy_eV_per_atom": -0.534, "structure_is_from": "the Materials Project"}, {"formula": "LaAl", "space_group": "Cmcm", "share_of_atoms": 0.267, "formation_energy_eV_per_atom": -0.466, "structure_is_from": "the Materials Project"}], "energy_above_that_mixture_meV_per_atom": 61}, "structure": {"cell": {"a": 5.22, "c": 4.931}, "sites": [["La", "2e", 0, 0.5, 0.5], ["Y", "1a", 0, 0, 0], ["Al", "1c", 0.5, 0.5, 0], ["C", "1b", 0, 0, 0.5]], "relaxed_in": "r²SCAN", "before_relaxation": {"source": "a calculated one from the Alexandria database", "space_group": "P4/mmm", "cell": {"a": 5.195, "c": 4.939}, "sites": [["La", "2e", 0, 0.5, 0.5], ["Y", "1a", 0, 0, 0], ["Al", "1c", 0.5, 0.5, 0], ["C", "1b", 0, 0, 0.5]]}}, "notes_on_the_results": {"notes": ["The formation energy is relative to double hcp La, hcp Y (ferromagnetic in r²SCAN, unlike the real metal; the moments lower that metal by about 40 meV per Y atom), fcc Al and graphite.", "No lower state came from starting with parallel spins."]}, "run_times": {"relaxation_and_ground_state": ["The learned potential PET-MAD, first guess at the structure, which DFT may not use (5 atoms): 14 s on 4 vCPUs (AMD EPYC).", "r²SCAN single point, 5 runs (5 atoms): from 4 s to 10 s (both of those: 250 k-points, spin-polarised, light settings) on 4 vCPUs (AMD EPYC), summing to 35 s.", "r²SCAN relaxation (5 atoms, 288 k-points, 4 steps): 12 s on 4 vCPUs (AMD EPYC).", "r²SCAN single point with band energies (5 atoms, 320 k-points, bands at 168 k-points): 10 s on 4 vCPUs (AMD EPYC).", "Together these used 4.7 vCPU-minutes."]}}